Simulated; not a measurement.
{"formula": "Nd2Ru2O7", "space_group": "Fd-3m", "property": "Bader charges", "method": {"name": "r²SCAN, with Bader's analysis of the density", "program": "our DFT code", "known_error": "In our tests on ten compounds of lanthanides with 4f in the core, our DFT code's charge on the lanthanide was 0.03 to 0.08 e higher than VASP's, and no other element's differed by more."}, "notes": ["Sites are numbered by element in the order of the structure's list, and are given only where an element's atoms differ by 0.05 e or more.", "A Bader charge is not an oxidation state: in a salt it's usually smaller, and in an alloy it also counts how the atoms share the space.", "Our own script averages the atoms' charges, and gives any maximum of the density on a bond between two like atoms of a non-metal or metalloid to those atoms.", "The remaining notes are on the crystal's structure and ground state.", "Nd is calculated as trivalent, with its 4f electrons held in the core, so their moment and levels are left out. Its PAW file is pslibrary's, regenerated with an added f projector that was set by agreement with VASP.", "r²SCAN can choose the wrong magnetic order, or give one to a crystal that really has none."], "caution": "The crystal's structure or ground state is in some doubt; see the notes after the results.", "values": {"mean_charges_e": {"Nd": 2.23, "Ru": 1.89, "O": -1.17}, "charges_of_unlike_sites_e": {"O1": -1.41, "O2": -1.14}, "mean_basin_volumes_Å3": {"Nd": 15.7, "Ru": 11.3, "O": 12.3}}, "structure": {"origin_choice": 2, "cell": {"a": 10.381}, "sites": [["Nd", "16c", 0, 0, 0], ["Ru", "16d", 0.5, 0.5, 0.5], ["O", "8a", 0.125, 0.125, 0.125], ["O", "48f", 0.4193, 0.125, 0.125]], "relaxed_in": "r²SCAN", "starting_structure": "a calculated one from the Materials Project"}, "ground_state": {"method": "r²SCAN", "program": "our DFT code", "energy_above_hull_meV_per_atom": 3, "magnetic_order_without_4f_moments": "antiferromagnetic", "kind_of_order_is_decided_in_this_method": false}, "notes_on_the_results": {"notes": ["The remaining notes are on the crystal's structure and ground state.", "The magnetic order is undecided, since the states that were compared may fill their orbitals differently.", "In its magnetic order, a distortion shifts atoms by up to 0.02 Å, which is averaged out in the structure that is given.", "Without a U, the gap in r²SCAN of a compound with moments on an open d shell can be several times too narrow.", "The ground state leaves out spin–orbit coupling, which is strong on Ru, and can change or remove the moments, and with them the order and any gap."]}, "run_times": {"this_property": ["Our DFT code, r²SCAN single point with Bader charges (44 atoms, 72 k-points, spin-polarised): 83 s on 16 vCPUs (AMD EPYC)."]}}